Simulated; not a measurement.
{"formula": "TiTaPt2", "space_group": "P4/mmm", "property": "orbital make-up of the electronic states", "method": {"name": "r²SCAN, with Löwdin's projections of the states", "program": "our DFT code", "known_error": "In our tests on 61 crystals, our DFT code and VASP agreed within 0.05 eV on a centre and 1 point on a share nine times in ten, but another choice of orbitals often changes a share by 10 to 60% of itself, and typically moves a centre by 0.1 eV, or by 0.3 for an early metal's d and 0.7 for a metal's p."}, "notes": ["Our DFT code projects the states on free atoms' orbitals, made orthogonal by Löwdin's method, and our own script averages over energy, so counts and shares are approximate.", "A shell's centre is the mean energy of the middle 80% of its filled states, over all its element's atoms, and its marks are the means around their 10% and 90% points. Its count includes its share of the bonds, so a formally empty shell has one too.", "Energies are from the Fermi level, and states are counted down to −12 eV, or −17 for Ti 3d and Ta 5d. A shell may have gaps between its marks, so its centre is a mean and needn't be a level. Weight in a distant band can pull a mark far out, and the centre too.", "Densities of states are of both spins, and are converged to about 5%, except beside narrow peaks and in dips. Those at the Fermi level are averaged over about 0.1 eV, so beside a steep edge they take in its tail.", "The rest of the states lies in shells that aren't named, such as most elements' outer s, or in no orbital, as between the atoms. Most metals' empty p shells aren't projected on, so their neighbours' counts and shares take in part of that weight.", "These states are calculated without spin–orbit coupling, which would split Pt 5d and Ta 5d."], "caution": "The crystal's structure or ground state is in some doubt; see the notes after the results.", "values": {"filled_shells": {"Ti 3d": {"electrons_per_atom": 2.9, "centre_eV": -1.9, "lower_mark_eV": -5.6, "upper_mark_eV": -0.2}, "Ta 5d": {"electrons_per_atom": 4.0, "centre_eV": -2.7, "lower_mark_eV": -6.0, "upper_mark_eV": -0.4}, "Pt 5d": {"electrons_per_atom": 8.8, "centre_eV": -4.32, "lower_mark_eV": -6.1, "upper_mark_eV": -2.2}}, "states_at_the_fermi_level_per_eV_per_atom": 0.69, "mean_states_per_eV_per_atom_in_ranges_from_the_fermi_level": {"−1.5 to 0 eV": 0.8, "−0.3 to 0 eV": 0.83, "0 to 0.3 eV": 0.66, "0 to 1.5 eV": 0.76}, "shares_at_the_fermi_level_percent": {"Ta 5d": 36, "Ti 3d": 34, "Pt 5d": 18, "the rest": 12}, "states_at_the_fermi_level_per_eV_per_atom_of_its_element": {"Ti 3d": 0.95, "Ta 5d": 0.99, "Pt 5d": 0.24}}, "structure": {"cell": {"a": 3.951, "c": 4.016}, "sites": [["Ti", "1a", 0, 0, 0], ["Ta", "1c", 0.5, 0.5, 0], ["Pt", "2e", 0, 0.5, 0.5]], "relaxed_in": "r²SCAN", "starting_structure": "a calculated one from the Alexandria database"}, "ground_state": {"method": "r²SCAN", "program": "our DFT code", "energy_above_hull_meV_per_atom": 48, "magnetic_order": "antiferromagnetic", "kind_of_order_is_decided_in_this_method": false}, "notes_on_the_results": {"notes": ["Within 1.5 eV of the Fermi level the density of states, per eV and atom and averaged over about 0.1 eV, is highest (1.16) at the upper end of that range. Within 1.5 eV of the Fermi level it is lowest (0.59) at the lower end of that range.", "The remaining notes are on the crystal's structure and ground state.", "The magnetic order is undecided, since the lowest states are too close to rank with confidence. Only some starts reach its moments, and DFT often gives such a metal moments that the real one lacks, so this one's may not be real."]}, "run_times": {"this_property": ["Our DFT code, r²SCAN single point with density of states, 3 runs (8 atoms, 2,448-point k-mesh for the density of states, spin-polarised): from 66 s (441 k-points) to 2.0 min (1,400 k-points) on 16 vCPUs (Intel Xeon), summing to 4.6 min."]}}